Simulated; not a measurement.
{"formula": "LaCr2Si2C", "space_group": "P4/mmm", "property": "phonon-limited electrical resistivity", "method": {"name": "An attempt at harmonic phonons and their coupling to the electrons by linear response in r²SCAN, without spin–orbit coupling, and then at the Boltzmann equation, whose result our own script scales to the converged plasma energy", "program": "dft", "known_error": "In our tests it gave 0.35 to 1.6 times the measured resistivities of 37 compounds, and typically 0.85 times."}, "notes": ["Spin fluctuations are left out, and if they are strong here they would add to the resistivity.", "The remaining notes are on the crystal's structure and ground state.", "r²SCAN puts the magnetic metals Cr, Fe and Co too low in energy beside many of their compounds, so one that has been made can seem unstable, most of all where that element is among its competing phases.", "r²SCAN can give a metal moments that are too large, or that the real one lacks, and can choose the wrong order."], "caution": "Some of these results are doubtful; see the notes after them.", "structure": {"cell": {"a": 4.017, "c": 5.572}, "sites": [["La", "1a", 0, 0, 0], ["Cr", "2e", 0, 0.5, 0.5], ["Si", "2h", 0.5, 0.5, 0.2287], ["C", "1b", 0, 0, 0.5]], "relaxed_in": "r²SCAN", "starting_structure": "a calculated one from the Materials Project"}, "values": {"resistivity_300K_microohm_cm": null}, "ground_state": {"method": "r²SCAN", "program": "dft", "energy_above_hull_meV_per_atom": 26, "magnetic_order": "antiferromagnetic"}, "notes_on_the_results": {"notes": ["No value is given. The ground state has moments, which a run in PBEsol didn't keep, and this calculation is of the crystal without them.", "The run's numbers follow all the same. They may be far off.", "The DFT code relaxed the crystal again in r²SCAN, where its volume is 3.3% smaller and its cell's proportions change by 2%. Linear response gave its harmonic phonons and their coupling to the electrons, on a mesh that stands for a supercell 16 Å wide. The electrons' smearing of 0.4 eV, with which the phonons were calculated, can hide a weak charge-density wave. For the sums over the Fermi surface, the phonons and their coupling were interpolated onto a much denser mesh.", "By the Boltzmann equation, phonons give a perfect crystal 72.4 μΩ cm at 300 K, as the inverse of its mean conductivity. It is 62.5 in the plane of a and b, and 106 along c.", "Carriers, in r²SCAN: a plasma energy of 2.78 eV, 0.64 states per eV per atom at the Fermi level, and a root mean square speed of 0.26 × 10⁶ m/s. The plasma energy is a root mean square over directions. It is 3.00 in the plane of a and b, and 2.28 along c. The density of states is averaged over much less than 0.1 eV, and a mean over that range differs from it.", "Scattering: λ = 0.46, and λ_tr = 0.65 with each collision counted by how much it turns the current. Half of λ_tr comes from phonons under 18.7 meV. The lifetime, by Drude's formula, is 8.75 fs.", "In μΩ cm, the resistivity is 1207 λ_tr over the square of the plasma energy in eV, times 0.91 for how fully 300 K excites the phonons, and times 0.79 for the rest: the current favours the states that scatter least, and the bands change within kT of the Fermi level. With only the temperature and the phonons' excitation changed, as in Ziman's formula, it rises by 0.391% per K at 300 K, and falls to 9.69 μΩ cm at 77 K, where that formula errs high. Half of the resistivity at 77 K comes from phonons under 13.5 meV.", "The mean free path, weighted by the current, is 3.21 nm. A square wire 8 nm wide along a, the best of three directions at right angles, would have 76.9 μΩ cm, if its walls scatter every electron diffusely. Wires in other directions may differ: in our two tests on cubic metals, they gave up to 7% more in NiAl, and about twice as much in ReO₃.", "By Drude's formula, the resistivity is scaled from the plasma energy on the Fermi surface's mesh to the converged one. The mean free path isn't scaled, and its change with the mesh isn't given. With an eighth of the points on the mesh for the Fermi surface, the resistivity comes out 3% lower, and changes by up to 3% along single directions, and the wire's differs by 2%. The density of states on the mesh for the Fermi surface is 7% above the converged one, so λ is probably about as much too high. The figure that is given for the states at the Fermi level is the converged one, and not the mesh's. There were 3 runs, in which the phonons' mesh, the k-points and the Fermi surface's mesh stood for supercells of the following widths. At 12, 36 and 80 Å, the softest phonons depended much on their interpolation, and λ was 0.46. At 16, 31 and 94 Å, the Fermi surface wasn't well resolved, and λ was 0.46. The run at 16, 31 and 126 Å gave this result."]}, "run_times": {"this_property": ["r²SCAN single point, 2 runs (6 atoms): 4 s (96 k-points) and 9 s (972 k-points) on 4 vCPUs (AMD EPYC).", "r²SCAN relaxation (6 atoms, 400 k-points, 6 steps): 16 s on 4 vCPUs (AMD EPYC).", "r²SCAN DFPT electron–phonon coupling with its ground state, Boltzmann resistivity and Eliashberg equations, 2 runs (6 atoms): 8.7 min (9×9×9 k-mesh, 3×3×3 q-mesh, 20×20×20 fine k- and q-mesh) and 13 min (256 k-points, 32-point q-mesh, 16,384-point fine k- and q-mesh) on 60 vCPUs (Intel Xeon).", "r²SCAN DFPT electron–phonon coupling with its ground state, Boltzmann resistivity and Eliashberg equations (6 atoms, 256 k-points, 32-point q-mesh, 6,912-point fine k- and q-mesh): 17 min on 16 vCPUs (AMD EPYC).", "Together these used 26 vCPU-hours."]}}